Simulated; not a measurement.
{"formula": "Ag2GaAl4", "space_group": "R-3m", "property": "Bader charges", "method": {"name": "r²SCAN, with Bader's analysis of the density", "program": "our DFT code", "known_error": "In our tests on over 100 crystals, our DFT code's and VASP's mean charges of an element differed by 0.01 e in the median, and by about 0.3 e at most, in perchlorates, where our DFT code's match a calculation with all the electrons."}, "notes": ["Sites are numbered by element in the order of the structure's list, and are given only where an element's atoms differ by 0.05 e or more.", "A Bader charge is not an oxidation state: in a salt it's usually smaller, and in an alloy it also counts how the atoms share the space.", "Our own script averages the atoms' charges, and gives any maximum of the density on a bond between two like atoms of a non-metal or metalloid to those atoms.", "Electrons between the atoms, as in an electride, count as an atom's unless the density has a maximum there."], "structure": {"cell": {"a": 2.952, "c": 45.788}, "sites": [["Ag", "6c", 0, 0, 0.4283], ["Ga", "3a", 0, 0, 0], ["Al", "6c", 0, 0, 0.1427], ["Al", "6c", 0, 0, 0.286]], "relaxed_in": "r²SCAN", "starting_structure": "a calculated one from the Alexandria database"}, "values": {"mean_charges_e": {"Ag": -0.8, "Ga": -0.75, "Al": 0.59}, "charges_of_unlike_sites_e": {"Al1": 0.41, "Al2": 0.76}, "mean_basin_volumes_Å3": {"Ag": 20.2, "Ga": 19.8, "Al": 13.7}}, "ground_state": {"method": "r²SCAN", "program": "our DFT code", "energy_above_hull_meV_per_atom": 31, "magnetic_order": "none"}, "run_times": {"this_property": ["Our DFT code, r²SCAN single point with Bader charges (7 atoms, 968 k-points): 18 s on 4 vCPUs (AMD EPYC)."]}}